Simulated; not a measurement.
{"formula": "CrMoO4", "space_group": "Cmmm", "property": "effective masses", "method": {"name": "r²SCAN+U without spin–orbit coupling or phonons, as the bare bands' conductivity masses, averaged over each edge's carriers at 300 K", "program": "The DFT code and BoltzTraP2 26.3.1", "known_error": "We have no test on magnets, whose masses depend strongly on the functional and the U."}, "notes": ["A carrier's mass is the harmonic mean over directions.", "The distance to the next band is the least at one k-point, among the states within 0.1 eV of the edge.", "A density-of-states mass is that of one band with both spins which would hold as many carriers.", "The moments are held in their order, which a real crystal may have lost at 300 K. Another order, even of nearly the same energy, can halve or double a heavy mass.", "Values are capped at 50 mₑ. A heavier mass is only rough, and the interpolation's noise can make it far too light.", "These masses can depend strongly on the U, and with the same U two codes differed by a quarter in one of our tests. Real carriers in such a crystal may hop as small polarons, which are left out.", "Coordinates of k are in the reciprocal axes of the conventional cell.", "The remaining notes are on the crystal's structure and ground state.", "The gap in r²SCAN+U may be too narrow, but a U on Mo or W can also open a gap in a crystal that is really a metal.", "r²SCAN+U can choose the wrong magnetic order, or give one to a crystal that really has none."], "caution": "Some of these results are doubtful; see the notes after them.", "structure": {"cell": {"a": 6.363, "b": 6.484, "c": 3.079}, "sites": [["Cr", "2a", 0, 0, 0], ["Mo", "2c", 0.5, 0, 0.5], ["O", "4h", 0.1997, 0, 0.5], ["O", "4i", 0, 0.3033, 0]], "relaxed_in": "r²SCAN+U (U = 1 eV on Cr and 2.7 eV on Mo)", "starting_structure": "a calculated one from the Materials Project"}, "values": {"electron_mass_mₑ": 0.61, "electron_masses_by_direction_mₑ": {"along a": 0.35, "along c": 0.48, "along b": "over 50"}, "electron_density_of_states_mass_mₑ": 1.2, "effective_density_of_conduction_states_at_300_K_per_cm3": 3.3e+19, "conduction_bottom_at": "Γ", "distance_to_the_next_conduction_band_of_its_spin_eV": 1.92, "distance_to_the_conduction_bottom_of_the_other_spin_eV": 1.23, "hole_mass_mₑ": 2.0, "hole_masses_by_direction_mₑ": {"along b": 1.7, "along c": 2.0, "along a": 2.6}, "hole_density_of_states_mass_mₑ": 1.3, "effective_density_of_valence_states_at_300_K_per_cm3": 3.8e+19, "valence_top_at": "zone-boundary point k = (0, 1, 0)", "distance_to_the_next_valence_band_of_its_spin_eV": 1.26, "distance_to_the_valence_top_of_the_other_spin_eV": 1.27}, "ground_state": {"method": "r²SCAN+U", "program": "dft", "energy_above_hull_meV_per_atom": 0, "magnetic_order": "ferromagnetic"}, "notes_on_the_results": {"notes": ["Electrons, whose edge lies at Γ: 0.35 mₑ along a, 0.48 along c and 88 along b, with a harmonic mean of 0.61. Their density-of-states mass, that of one band with both spins which would hold as many carriers as all their valleys do, is 1.20 mₑ. At the edge's own wavevector, the next band of its spin lies 2.16 eV higher. Among the states within 0.1 eV of the edge, that vertical distance falls to about 1.92 eV. The other spin's edge lies about 1.23 eV higher.", "HSE06 puts the valence top near k = (0.5, 0.5, 0.25), so the holes' masses may differ from these.", "The gap of these bands, 0.22 eV, is well under HSE06's, 0.82, but HSE06 can overstate the gaps of such compounds, so either may be the nearer.", "The real crystal may be a metal, without these band edges.", "The remaining notes are on the crystal's structure and ground state.", "A U works against bonds between atoms of Mo or W, and favours moments in their place: in our tests with r²SCAN, it removed the pairs of MoO₂'s measured structure, and took the real La₂Mo₂O₇ from 9 to 67 meV per atom above the hull. Here such atoms have moments and lie near enough to bond, so those moments, the structure and any gap may be false, and the crystal may seem more stable than it is."]}, "run_times": {"this_property": ["r²SCAN+U single point with band energies (6 atoms, 576 k-points, bands at 142 k-points, spin-polarised): 16 s on 4 vCPUs (AMD EPYC).", "r²SCAN+U single point with band energies, 4 runs (6 atoms, 576 k-points, spin-polarised): from 9 s (bands at 250 k-points) to 10 s (bands at 320 k-points) on 16 vCPUs (AMD EPYC), summing to 38 s.", "BoltzTraP2, band interpolation and Boltzmann transport (6 atoms, 2 bands, 650 irreducible k-points): 10 s on 4 vCPUs (Intel Xeon).", "Together these used 12 vCPU-minutes."]}}